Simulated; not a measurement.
{"formula": "Ca2In2Bi3", "space_group": "C2/m", "property": "plasma frequency and Fermi velocity", "method": {"name": "r²SCAN+rVV10", "program": "The DFT code and BoltzTraP2 26.3.1", "known_error": "In our tests on 28 metals, its plasma frequencies missed the measured ones by 13% in the median and were mostly too high, most of all in the magnets Fe and FeSn, at 1.7 and 2.6 times the measured."}, "notes": ["BoltzTraP2 interpolated the bands from 707 irreducible k-points. The sums over the Fermi surface are at 300 K, without spin–orbit coupling. The plasma frequency is Drude's, unscreened. All electrons are taken to have one mean free path λ, which isn't calculated. Correlations that make electrons heavier are left out."], "values": {"plasma_frequency_eV": 3.04, "rms_fermi_velocity_1e5_m_per_s": 7.37, "resistivity_times_mean_free_path_1e-16_ohm_m2": 42.2, "lowest_plasma_frequency_eV": 0.82, "highest_plasma_frequency_eV": 3.97, "resistivity_times_mean_free_path_along_best_axis_1e-16_ohm_m2": 28.5, "resistivity_times_mean_free_path_along_worst_axis_1e-16_ohm_m2": 278}, "structure": {"cell": {"a": 8.77, "b": 4.827, "c": 11.27, "beta": 105.34}, "sites": [["Ca", "4i", 0.3764, 0, 0.136], ["In", "4i", 0.126, 0, 0.4044], ["Bi", "2a", 0, 0, 0], ["Bi", "4i", 0.2305, 0, 0.6864]], "relaxed_in": "r²SCAN+rVV10", "starting_structure": "a calculated one from the Alexandria database"}, "ground_state": {"method": "r²SCAN+rVV10", "program": "dft", "energy_above_hull_meV_per_atom": 84, "magnetic_order": "none"}, "notes_on_the_results": {"notes": ["The plasma frequency is 3.97 eV along a, 3.36 along b and 0.82 normal to the ab plane, with a root mean square of 3.04. On their own k-mesh, these sums have 0.21 states per eV and atom at the Fermi level.", "The resistivity times λ is 28.5 × 10⁻¹⁶ Ω m² along a, 30.9 along b and 278 normal to the ab plane, with a harmonic mean of 42.2.", "The remaining notes are on the crystal's structure and ground state.", "Spin–orbit coupling takes the ground state's density of states at the Fermi level from 0.22 to 0.30 per eV per atom."]}, "run_times": {"this_property": ["r²SCAN+rVV10 single point with band energies, 5 runs (7 atoms, 192 k-points): from 10 s (bands at 112 k-points) to 20 s (bands at 320 k-points) on 16 vCPUs (AMD EPYC), summing to 76 s.", "BoltzTraP2, band interpolation and Boltzmann transport, 3 runs (7 atoms, 4 bands): from 4 s (112 irreducible k-points) to 5 s (707 irreducible k-points) on 4 vCPUs (Intel Xeon), summing to 14 s.", "Together these used 21 vCPU-minutes."]}}